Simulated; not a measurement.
{"formula": "Mg6Sn2Ge", "space_group": "Immm", "property": "relaxed structure and formation energy", "method": {"name": "r²SCAN", "program": "dft", "known_error": "On alloys and other crystals with few anions or none in our tests, it missed measured formation enthalpies by 0.05 eV per atom and volumes by 1.5% on average. Its competing phases and elements may have used one too. Put on one zero, their energies agreed within 0.13 meV per atom in nine of ten, but about one magnetic run in fifty ended in another state."}, "notes": ["A learned potential took the relaxation's first steps, and DFT finished it. No distortion of lower symmetry was looked for, except any that an order of spins or orbitals brings, so the crystal may be unstable against one.", "The values with spin–orbit coupling rest on a further run, with no atom moved. All the others leave it out.", "The hull is built from a list of measured and predicted phases of these elements, in the same method. Most of those were relaxed by a learned potential and then loosely by DFT, which in a few left the potential's cell as it was.", "A label such as Mg1 counts that element's sites, in the structure's order.", "The formation energy is relative to hcp Mg, grey Sn and diamond Ge.", "With spin–orbit coupling a gap in r²SCAN is usually too narrow, so it needn't be nearer the real one than the gap without."], "caution": "Some of these results are doubtful; see the notes after them.", "structure": {"cell": {"a": 4.691, "b": 6.639, "c": 14.049}, "sites": [["Mg", "4g", 0, 0.2618, 0], ["Mg", "8l", 0, 0.2435, 0.3393], ["Sn", "4i", 0, 0, 0.1662], ["Ge", "2c", 0.5, 0.5, 0]], "relaxed_in": "r²SCAN", "before_relaxation": {"source": "a calculated one from the Alexandria database", "space_group": "Immm", "cell": {"a": 4.724, "b": 6.687, "c": 14.146}, "sites": [["Mg", "4g", 0, 0.2622, 0], ["Mg", "8l", 0, 0.2431, 0.3395], ["Sn", "4i", 0, 0, 0.1663], ["Ge", "2c", 0.5, 0.5, 0]]}}, "values": {"formation_energy_eV_per_atom": -0.281, "energy_above_hull_meV_per_atom": 9, "cohesive_energy_eV_per_atom": 2.58, "band_gap_eV": 0.32, "gap_is_direct": false, "least_direct_gap_eV": 0.48, "density_g_per_cm3": 3.46, "volume_Å3_per_atom": 24.31, "magnetic_order": "none", "formation_energy_with_spin_orbit_eV_per_atom": -0.282, "band_gap_with_spin_orbit_eV": 0.22, "least_direct_gap_with_spin_orbit_eV": 0.48, "dimensions_of_bonding": 3, "is_polar": false, "nearest_neighbours_Å": {"Mg–Ge": 2.78, "Mg–Sn": 2.9}, "neighbours": {"Mg1": "2 Ge at 2.83 Å, 2 Sn at 2.91 Å and 6 Mg (1 at 3.16, 4 at 3.26 and 1 at 3.48 Å)", "Mg2": "1 Ge at 2.78 Å, 3 Sn (2 at 2.90 and 1 at 2.92 Å) and 6 Mg at 3.23 to 3.44 Å", "Sn": "8 Mg (4 at 2.90, 2 at 2.91 and 2 at 2.92 Å) [cube]", "Ge": "8 Mg (4 at 2.78 and 4 at 2.83 Å) [cube]"}, "lowest_mixture_of_other_formulas": [{"formula": "Mg2Sn", "space_group": "Fm-3m", "share_of_atoms": 0.667, "formation_energy_eV_per_atom": -0.26, "structure_is_from": "the Materials Project"}, {"formula": "Mg2Ge", "space_group": "Fm-3m", "share_of_atoms": 0.333, "formation_energy_eV_per_atom": -0.351, "structure_is_from": "the Materials Project"}], "energy_above_that_mixture_meV_per_atom": 9}, "notes_on_the_results": {"notes": ["With a gap as narrow as this crystal's, r²SCAN can put the wrong valley lowest, as it does in Ge.", "Another structure of this formula, one from the Materials Project in space group P-3m1, lies 5 meV per atom above the crystal, which counts as a tie, and has nearly the same volume.", "No moments survive from a start with parallel spins.", "The band gap is indirect, from Γ to the zone-boundary point k = (0, 0, 1). The least direct gap lies at a point near k = (0, 0, 0.78). Here k is in the reciprocal axes of the conventional cell.", "In r²SCAN, a gap as narrow as this crystal's is often half the real one, or less."]}, "run_times": {"relaxation_and_ground_state": ["The learned potential PET-MAD, first guess at the structure, which DFT may not use (9 atoms): 14 s on 4 vCPUs (AMD EPYC).", "r²SCAN single point, 5 runs (9 atoms): from 6 s (72 k-points, light settings) to 11 s (200 k-points) on 4 vCPUs (AMD EPYC), summing to 44 s.", "r²SCAN relaxation (9 atoms, 72 k-points, 4 steps): 11 s on 4 vCPUs (AMD EPYC).", "r²SCAN single point with band energies (9 atoms, 120 k-points, bands at 116 k-points): 6 s on 16 vCPUs (AMD EPYC).", "r²SCAN single point with band energies (9 atoms, 120 k-points, bands at 31 k-points): 11 s on 4 vCPUs (AMD EPYC).", "r²SCAN+SOC single point with band energies, 2 runs (9 atoms, 72 k-points): 8 s (with a search for the band edges over many further k-points) and 9 s (bands at 11 k-points) on 16 vCPUs (AMD EPYC).", "Together these used 11 vCPU-minutes."]}}